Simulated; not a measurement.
{"material": "amorphous Nb₀.₉Hf₀.₁O₂.₄₅ on monolayer MoS₂", "family": "amorphous insulators on monolayer channels", "design": {"channel": "MoS2", "host": "Nb", "guest": "Hf", "share": 0.1, "nitrogen": 0}, "what": "one periodic stack of amorphous Nb₀.₉Hf₀.₁O₂.₄₅ and monolayer MoS₂, with two interfaces", "formula": "Hf3Mo12Nb28H8O80S24", "method": "A stack is periodic, with one perfect trigonal prismatic sheet of 12 formula units between the two faces of a film of the insulator. The film was melted and quenched alone by the learned potential PET-MAD, with every mass set to 25 u, and four hydrogens on each face, which extra anions balance (two H₂O in an oxide). Restraints kept it within 21 Å, the anions apart, and each hydrogen on an anion near its face. That potential, with D3's dispersion, laid the sheet on the film and set the stack's height. Then r²SCAN+rVV10 relaxed its atoms for up to about eight steps at Γ, and r²SCAN at one other k-point lined up the sheet and the film's middle by the potentials at their atoms. The insulator's edges are medians over 6 cells of the glass alone, which PET-MAD quenched and r²SCAN relaxed. They are from PBE0 with 1/ε∞ of exact exchange, in one snapshot of PET-MAD's zero-point and 300 K vibrations. The sheet is cut from the 2H crystal, as r²SCAN+rVV10 relaxes that. Its edges are the free sheet's in HSE06, each moved as spin–orbit coupling moves r²SCAN's. The code is our DFT code, but for the crystal, the spin–orbit shifts and the glass's ε∞, which are VASP's.", "check_against_measurements": {"summary": "This method failed its check, against 20 barriers for holes by photoemission on MoS₂ and WS₂ of one or more layers. A change of insulator was 1.31 eV off (root mean square), where 0.5 was allowed and predicting no change gives 1.28. The values were 1.0 eV off, and the worst, one each of TiO₂ and ZnO, 2.5 eV. Three changes of channel on silica were 0.95 eV off, against 0.57. Six conduction edges by internal photoemission were from 0.4 eV too low to 1.4 eV too high. These figures are from before hydrogen was tethered to the anions in the melt. The channel's gap, which the barrier for electrons subtracts, is unchecked, as are the density, the permittivity and the bonds.", "properties": {}}, "caveats": ["The barriers rest on the dipoles of the film's faces, which the potential and the assumed amount of hydrogen set, and the standard errors leave that out. The potential feels no long-range field, and nothing keeps a film unpolarised. So a stack's barriers are for the film's middle, between faces whose own can differ by 2 eV. An insulator that is grown on a sheet may meet it quite differently, and its screening of the sheet's gap isn't included.", "A stack has a gap if r²SCAN gives it over 0.3 eV at its one k-point. The others are averaged in, and the mean is unsound if they are the majority.", "By our own rule, a cell is partly crystallised if its cations' strongest Bragg peak is over half a perfect crystal's. Glassy ones have 0.15 to 0.4 of it, and some lie between.", "The hybrid's gaps of these glasses can miss those of real films by about 2 eV either way. Silica's is 9.9 eV against a measured 8.9 (Afanas'ev and Stesmans, 2000).", "The quick quench leaves defects in some films, such as molecules of water, or silicon with under four anions."], "this_stack": {"electron_barrier_ev": 0.25, "hole_barrier_ev": 3.016, "r2scan_gap_at_one_k_point_ev": 1.594}, "mean_of_all_stacks": {"electron_barrier_ev": 0.423, "hole_barrier_ev": 2.842, "percent_with_a_gap": 100.0}, "partly_crystallised": false, "strongest_bragg_peak_of_the_cations": 0.265, "closest_pair_across_without_hydrogen": {"atoms": "S–O", "angstrom": 2.9}, "hydrogens_on_no_anion": 0, "oxygens_with_two_or_more_hydrogens": 1, "quench_ps": 14.1, "structure_from_learned_potential": {"lattice_angstrom": [[11.0, 0.0, 0.0], [-5.5, 9.526, 0.0], [0.0, 0.0, 24.71]], "sites_fractional": [["Mo", 0.165, 0.6596, 0.0607], ["S", 0.8321, 0.3279, 0.9974], ["S", 0.8314, 0.3274, 0.1233], ["Mo", 0.331, 0.9938, 0.0603], ["S", 0.9986, 0.6608, 0.9978], ["S", 0.9981, 0.6602, 0.1237], ["Mo", 0.1645, 0.1609, 0.0612], ["S", 0.8313, 0.8259, 0.9978], ["S", 0.8315, 0.8274, 0.1237], ["Mo", 0.3303, 0.4928, 0.061], ["S", 0.9985, 0.1609, 0.9979], ["S", 0.9959, 0.1611, 0.123], ["Mo", 0.4982, 0.8259, 0.0606], ["S", 0.165, 0.4937, 0.9979], ["S", 0.1641, 0.4936, 0.1238], ["Mo", 0.496, 0.326, 0.0607], ["S", 0.1638, 0.9952, 0.9983], ["S", 0.165, 0.9936, 0.1238], ["Mo", 0.6643, 0.6596, 0.0611], ["S", 0.3301, 0.3267, 0.9981], ["S", 0.3311, 0.3273, 0.1242], ["Mo", 0.831, 0.9928, 0.0602], ["S", 0.4976, 0.6588, 0.998], ["S", 0.4975, 0.6598, 0.1239], ["Mo", 0.6645, 0.1606, 0.0602], ["S", 0.3323, 0.8263, 0.9982], ["S", 0.3319, 0.8275, 0.1235], ["Mo", 0.8317, 0.4934, 0.0607], ["S", 0.4968, 0.1604, 0.9973], ["S", 0.4972, 0.1606, 0.1231], ["Mo", 0.9981, 0.8271, 0.0608], ["S", 0.6634, 0.4923, 0.9989], ["S", 0.6641, 0.4924, 0.1235], ["Mo", 0.9981, 0.3282, 0.0605], ["S", 0.6644, 0.993, 0.9973], ["S", 0.6651, 0.9931, 0.1226], ["O", 0.5045, 0.3571, 0.8599], ["O", 0.5703, 0.8219, 0.7319], ["O", 0.6832, 0.2023, 0.6113], ["O", 0.9912, 0.1948, 0.6211], ["Nb", 0.9205, 0.8883, 0.4733], ["Nb", 0.2039, 0.1434, 0.5168], ["O", 0.2129, 0.882, 0.9018], ["Nb", 0.475, 0.9053, 0.7676], ["O", 0.8344, 0.3053, 0.3117], ["O", 0.0919, 0.6178, 0.4839], ["O", 0.3992, 0.9332, 0.7062], ["O", 0.084, 0.8999, 0.7984], ["O", 0.2425, 0.0985, 0.3219], ["O", 0.4771, 0.3231, 0.3869], ["Nb", 0.1787, 0.25, 0.2897], ["O", 0.1478, 0.6071, 0.7263], ["O", 0.1474, 0.3677, 0.2558], ["O", 0.7488, 0.617, 0.8819], ["O", 0.3965, 0.3719, 0.2743], ["O", 0.9944, 0.1398, 0.336], ["O", 0.36, 0.2655, 0.7629], ["Nb", 0.5135, 0.2705, 0.4648], ["O", 0.7752, 0.5203, 0.3546], ["O", 0.0543, 0.5698, 0.3707], ["Nb", 0.2113, 0.6122, 0.4172], ["O", 0.0688, 0.6407, 0.8283], ["Nb", 0.9786, 0.8608, 0.7347], ["O", 0.5378, 0.5642, 0.3613], ["O", 0.3664, 0.0125, 0.799], ["O", 0.7665, 0.864, 0.5121], ["Nb", 0.6023, 0.4713, 0.3195], ["O", 0.6549, 0.1393, 0.2161], ["O", 0.68, 0.5958, 0.2614], ["O", 0.3489, 0.3089, 0.4705], ["O", 0.8238, 0.4037, 0.5171], ["O", 0.2819, 0.858, 0.544], ["Nb", 0.0283, 0.5786, 0.6696], ["O", 0.4459, 0.5748, 0.6587], ["O", 0.7357, 0.4997, 0.616], ["Nb", 0.6524, 0.141, 0.2851], ["O", 0.3819, 0.1646, 0.6398], ["Nb", 0.4066, 0.9538, 0.4872], ["O", 0.1182, 0.0216, 0.5763], ["O", 0.6385, 0.4692, 0.4686], ["O", 0.9402, 0.3391, 0.4274], ["O", 0.2388, 0.3296, 0.3658], ["O", 0.6329, 0.6329, 0.568], ["Nb", 0.126, 0.5166, 0.8008], ["O", 0.7245, 0.3836, 0.7992], ["O", 0.9491, 0.9777, 0.6764], ["O", 0.1089, 0.9085, 0.4827], ["O", 0.5257, 0.8864, 0.513], ["O", 0.7113, 0.9341, 0.6221], ["O", 0.3403, 0.7686, 0.8152], ["Nb", 0.8046, 0.1228, 0.606], ["O", 0.4018, 0.0749, 0.42], ["Nb", 0.8352, 0.9832, 0.3483], ["O", 0.7643, 0.052, 0.4167], ["O", 0.005, 0.7335, 0.691], ["O", 0.0923, 0.0942, 0.2382], ["O", 0.8588, 0.8604, 0.4035], ["Nb", 0.7575, 0.935, 0.7066], ["O", 0.5174, 0.6439, 0.4593], ["Nb", 0.7451, 0.5035, 0.5337], ["Nb", 0.5617, 0.735, 0.5208], ["O", 0.25, 0.3288, 0.673], ["Nb", 0.7051, 0.5396, 0.8115], ["O", 0.5566, 0.3275, 0.5521], ["O", 0.4622, 0.0176, 0.3114], ["Nb", 0.2033, 0.8417, 0.8343], ["O", 0.8266, 0.1453, 0.5297], ["O", 0.1713, 0.02, 0.705], ["Nb", 0.5733, 0.2843, 0.6305], ["O", 0.5551, 0.5466, 0.776], ["Nb", 0.4074, 0.1344, 0.3471], ["O", 0.8584, 0.8721, 0.2929], ["Nb", 0.389, 0.4324, 0.7334], ["Hf", 0.1323, 0.1268, 0.6433], ["Hf", 0.3734, 0.1019, 0.7257], ["O", 0.0251, 0.65, 0.594], ["O", 0.8492, 0.9222, 0.7674], ["Nb", 0.3704, 0.4569, 0.4098], ["Nb", 0.6338, 0.5981, 0.6428], ["O", 0.8741, 0.4173, 0.6902], ["O", 0.8475, 0.6767, 0.7744], ["O", 0.6942, 0.2874, 0.4153], ["O", 0.6391, 0.0706, 0.7888], ["O", 0.9635, 0.3536, 0.7869], ["O", 0.3258, 0.8095, 0.4346], ["O", 0.1414, 0.5036, 0.6264], ["O", 0.7928, 0.1212, 0.6979], ["O", 0.587, 0.1379, 0.4913], ["O", 0.2772, 0.4847, 0.7678], ["O", 0.5876, 0.2216, 0.707], ["O", 0.5737, 0.2773, 0.3015], ["O", 0.2381, 0.4812, 0.4569], ["O", 0.7018, 0.0028, 0.3081], ["O", 0.3827, 0.6072, 0.5595], ["O", 0.0376, 0.0922, 0.4768], ["Hf", 0.7654, 0.26, 0.751], ["O", 0.3322, 0.6021, 0.3699], ["Nb", 0.866, 0.4153, 0.3714], ["O", 0.8844, 0.701, 0.5095], ["O", 0.7502, 0.7414, 0.6857], ["Nb", 0.7824, 0.1934, 0.4614], ["O", 0.2335, 0.2926, 0.5695], ["O", 0.5429, 0.4198, 0.6791], ["O", 0.182, 0.477, 0.8683], ["O", 0.3583, 0.1088, 0.5126], ["Nb", 0.0858, 0.7416, 0.5283], ["Nb", 0.2779, 0.4658, 0.6096], ["H", 0.0492, 0.1119, 0.2074], ["H", 0.9403, 0.9238, 0.2693], ["H", 0.4055, 0.4467, 0.251], ["H", 0.7448, 0.6973, 0.2665], ["H", 0.6961, 0.5682, 0.9138], ["H", 0.433, 0.3084, 0.832], ["H", 0.5256, 0.2867, 0.8727], ["H", 0.2724, 0.5293, 0.8853]]}, "structure_after_r2scan": {"lattice_angstrom": [[11.0, 0.0, 0.0], [-5.5, 9.526, 0.0], [0.0, 0.0, 24.71]], "sites_fractional": [["Mo", 0.1416, 0.6354, 0.0606], ["S", 0.8085, 0.3023, 0.9967], ["S", 0.8087, 0.303, 0.1228], ["Mo", 0.3076, 0.9681, 0.06], ["S", 0.9758, 0.6362, 0.9969], ["S", 0.9746, 0.6351, 0.1237], ["Mo", 0.1413, 0.1351, 0.0609], ["S", 0.8078, 0.8019, 0.9974], ["S", 0.8079, 0.802, 0.124], ["Mo", 0.3078, 0.4684, 0.0608], ["S", 0.9748, 0.1351, 0.9974], ["S", 0.9737, 0.1356, 0.1234], ["Mo", 0.4747, 0.8016, 0.0607], ["S", 0.1418, 0.4691, 0.9974], ["S", 0.141, 0.4687, 0.1238], ["Mo", 0.4737, 0.3009, 0.0603], ["S", 0.1403, 0.9692, 0.9977], ["S", 0.1417, 0.9679, 0.1237], ["Mo", 0.6413, 0.6354, 0.0608], ["S", 0.3071, 0.3014, 0.9973], ["S", 0.3083, 0.3018, 0.124], ["Mo", 0.8074, 0.968, 0.0604], ["S", 0.4745, 0.6349, 0.9974], ["S", 0.4746, 0.635, 0.1242], ["Mo", 0.6414, 0.1355, 0.0601], ["S", 0.3087, 0.801, 0.9976], ["S", 0.3081, 0.8022, 0.1238], ["Mo", 0.8089, 0.469, 0.0601], ["S", 0.474, 0.1347, 0.9966], ["S", 0.4742, 0.1346, 0.1231], ["Mo", 0.9745, 0.8019, 0.0605], ["S", 0.6407, 0.4683, 0.9979], ["S", 0.6413, 0.4676, 0.1235], ["Mo", 0.9749, 0.3027, 0.0602], ["S", 0.641, 0.968, 0.9971], ["S", 0.6412, 0.9686, 0.1233], ["O", 0.5076, 0.359, 0.8582], ["O", 0.5666, 0.8165, 0.725], ["O", 0.6899, 0.2115, 0.6107], ["O", 0.0005, 0.2012, 0.618], ["Nb", 0.927, 0.8987, 0.4732], ["Nb", 0.2114, 0.1481, 0.5168], ["O", 0.2313, 0.8961, 0.898], ["Nb", 0.4718, 0.8979, 0.7612], ["O", 0.8395, 0.314, 0.3127], ["O", 0.101, 0.6314, 0.4838], ["O", 0.3968, 0.9303, 0.7006], ["O", 0.0926, 0.9077, 0.7953], ["O", 0.249, 0.1105, 0.3255], ["O", 0.4869, 0.3366, 0.3881], ["Nb", 0.1858, 0.2603, 0.2901], ["O", 0.1482, 0.6087, 0.7256], ["O", 0.1553, 0.3781, 0.2566], ["O", 0.7536, 0.6127, 0.8832], ["O", 0.4051, 0.3831, 0.275], ["O", 0.0015, 0.1522, 0.3361], ["O", 0.3618, 0.2649, 0.7605], ["Nb", 0.5264, 0.284, 0.4669], ["O", 0.7833, 0.5299, 0.3551], ["O", 0.0641, 0.5795, 0.3712], ["Nb", 0.2219, 0.6238, 0.4174], ["O", 0.0725, 0.6453, 0.829], ["Nb", 0.979, 0.865, 0.7334], ["O", 0.5486, 0.576, 0.3621], ["O", 0.38, 0.0142, 0.7949], ["O", 0.7752, 0.8741, 0.5132], ["Nb", 0.6117, 0.4826, 0.3193], ["O", 0.6539, 0.1426, 0.2167], ["O", 0.6928, 0.6065, 0.2615], ["O", 0.3574, 0.3149, 0.4709], ["O", 0.8335, 0.414, 0.5183], ["O", 0.291, 0.8676, 0.5451], ["Nb", 0.0311, 0.583, 0.6686], ["O", 0.4526, 0.579, 0.6593], ["O", 0.742, 0.5086, 0.6173], ["Nb", 0.6565, 0.1495, 0.2855], ["O", 0.3908, 0.1787, 0.6392], ["Nb", 0.417, 0.9659, 0.4884], ["O", 0.1231, 0.0287, 0.577], ["O", 0.6515, 0.4825, 0.4698], ["O", 0.9476, 0.3487, 0.4278], ["O", 0.2492, 0.3443, 0.3661], ["O", 0.6454, 0.6471, 0.5708], ["Nb", 0.1312, 0.5229, 0.801], ["O", 0.7224, 0.384, 0.7969], ["O", 0.9545, 0.9961, 0.6822], ["O", 0.1205, 0.924, 0.4838], ["O", 0.5352, 0.896, 0.5145], ["O", 0.719, 0.9433, 0.6252], ["O", 0.3375, 0.7635, 0.8093], ["Nb", 0.8115, 0.1295, 0.6069], ["O", 0.4138, 0.0884, 0.4222], ["Nb", 0.8428, 0.9942, 0.348], ["O", 0.7711, 0.0608, 0.4174], ["O", 0.0048, 0.7363, 0.6908], ["O", 0.0982, 0.1034, 0.2396], ["O", 0.8676, 0.8718, 0.4033], ["Nb", 0.7604, 0.9515, 0.7125], ["O", 0.5253, 0.6514, 0.4616], ["Nb", 0.7589, 0.517, 0.5354], ["Nb", 0.5697, 0.7444, 0.5228], ["O", 0.2553, 0.3365, 0.6726], ["Nb", 0.7093, 0.5425, 0.8123], ["O", 0.5668, 0.342, 0.5521], ["O", 0.4668, 0.0277, 0.3134], ["Nb", 0.2101, 0.847, 0.8316], ["O", 0.8331, 0.1529, 0.53], ["O", 0.1746, 0.0177, 0.7005], ["Nb", 0.584, 0.2955, 0.6317], ["O", 0.5581, 0.5506, 0.7777], ["Nb", 0.4151, 0.1463, 0.349], ["O", 0.8664, 0.8844, 0.2925], ["Nb", 0.3954, 0.4364, 0.734], ["Hf", 0.1367, 0.1346, 0.6437], ["Hf", 0.3755, 0.102, 0.7228], ["O", 0.0248, 0.6562, 0.593], ["O", 0.8467, 0.9251, 0.7709], ["Nb", 0.3812, 0.4674, 0.4104], ["Nb", 0.6418, 0.6106, 0.6456], ["O", 0.8755, 0.4226, 0.6894], ["O", 0.8505, 0.6821, 0.7752], ["O", 0.7015, 0.298, 0.4162], ["O", 0.653, 0.0567, 0.7782], ["O", 0.9665, 0.3599, 0.7867], ["O", 0.3359, 0.8216, 0.4361], ["O", 0.1444, 0.5086, 0.6252], ["O", 0.812, 0.1425, 0.6944], ["O", 0.5974, 0.1494, 0.4935], ["O", 0.2804, 0.4862, 0.7675], ["O", 0.5904, 0.2222, 0.7064], ["O", 0.5798, 0.288, 0.303], ["O", 0.2461, 0.4913, 0.4572], ["O", 0.7085, 0.0138, 0.309], ["O", 0.3927, 0.6155, 0.5614], ["O", 0.0454, 0.1016, 0.4769], ["Hf", 0.771, 0.2647, 0.75], ["O", 0.3464, 0.6179, 0.3712], ["Nb", 0.8748, 0.4259, 0.372], ["O", 0.8951, 0.7132, 0.5083], ["O", 0.7609, 0.7567, 0.6878], ["Nb", 0.791, 0.2022, 0.4623], ["O", 0.244, 0.3016, 0.5687], ["O", 0.5561, 0.431, 0.6819], ["O", 0.1895, 0.4832, 0.8672], ["O", 0.3691, 0.1182, 0.5153], ["Nb", 0.0959, 0.7544, 0.5287], ["Nb", 0.2817, 0.4697, 0.6094], ["H", 0.0572, 0.1192, 0.2074], ["H", 0.9502, 0.9379, 0.2697], ["H", 0.4154, 0.4541, 0.2492], ["H", 0.7532, 0.7092, 0.2654], ["H", 0.7057, 0.5628, 0.916], ["H", 0.4405, 0.3025, 0.8302], ["H", 0.5246, 0.2933, 0.8781], ["H", 0.2763, 0.4984, 0.8823]]}, "definitions": "The barrier for holes is the channel's valence edge less the insulator's, and that for electrons is the insulator's conduction edge less the channel's. By our own rule, the glass's valence edge passes over one filled level for every 20 anions, which in oxides usually puts it 0.2 to 0.7 eV under the highest, and with nitrogen can put it further. Its conduction edge passes over up to as many empty levels that are spread over fewer than ten atoms.", "run_times": ["r²SCAN and HSE06 on the channel in our DFT code, 2 runs (3 to 12 atoms): 8 to 30 s each on 16 vCPUs (AMD EPYC, Intel Xeon).", "melt, quench and vibrations of the glass with PET-MAD, 6 runs (100 atoms): 1,700 to 2,120 s each on 4 vCPUs (AMD EPYC).", "r²SCAN relaxation of the glass in our DFT code, 6 runs (100 atoms): 446 to 1,122 s each on 16 vCPUs (AMD EPYC, Intel Xeon).", "levels of the glass in our DFT code, once with HSE06 and twice with dielectric-dependent PBE0, 6 runs (100 atoms): 338 to 763 s each on 16 vCPUs (AMD EPYC, Intel Xeon).", "melt and quench of the film with PET-MAD, 16 runs (119 atoms): 1,902 to 2,332 s each on 4 vCPUs (AMD EPYC).", "relaxation of the sheet on the film with PET-MAD and D3, 16 runs (155 atoms): 272 to 881 s each on 4 vCPUs (AMD EPYC, Intel Xeon).", "r²SCAN+rVV10 relaxation of the stack in our DFT code, 16 runs (155 atoms): 71 to 237 s each on 16 vCPUs (AMD EPYC, Intel Xeon)."]}